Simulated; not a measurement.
{"formula": "C5H7Cl2NO2", "space_group": "P2_1/c", "property": "spin–orbit splittings at the band edges", "method": {"name": "r²SCAN with spin–orbit coupling", "program": "dft", "known_error": "In our tests on 11 semiconductors with no atom heavier than tellurium, r²SCAN's split-off energies were typically 5% under the measured ones (in Carrier and Wei, arXiv:cond-mat/0403409), while its gaps are usually too narrow, and its spin splittings have had only one test against measurement (Sakano et al., arXiv:1205.3005)."}, "notes": ["The bands, and so the gap, were made self-consistent with spin–orbit coupling, with no atom moved.", "The crystal has an inversion, which with time reversal keeps every level twofold, so no band's spins are split.", "The remaining notes are on the crystal's structure and ground state.", "In a crystal of molecules, the gap in r²SCAN+rVV10 was typically 35 to 45% narrower than by G₀W₀ in our tests."], "values": {"r²SCAN_gap_without_the_coupling_eV": 3.29, "r²SCAN_gap_with_the_coupling_eV": 3.29, "valence_top_at": "Γ", "conduction_bottom_at": "Γ", "valence_spin_splitting_meV": 0, "valence_spin_splitting_coefficient_α_eV_Å": 0, "conduction_spin_splitting_meV": 0, "conduction_spin_splitting_coefficient_α_eV_Å": 0}, "structure": {"cell": {"a": 7.29, "b": 7.685, "c": 13.623, "beta": 105.48}, "sites": [["C", "4e", -0.0002, 0.1268, 0.331], ["C", "4e", 0.1064, 0.7288, 0.9957], ["C", "4e", 0.1097, 0.238, 0.4014], ["C", "4e", 0.1677, 0.564, 0.1496], ["C", "4e", 0.2218, 0.6126, 0.0641], ["H", "4e", 0.0445, 0.0903, 0.2642], ["H", "4e", 0.1465, 0.1375, 0.041], ["H", "4e", 0.2569, 0.7352, 0.8957], ["H", "4e", 0.2569, 0.4746, 0.2033], ["H", "4e", 0.3513, 0.5642, 0.0494], ["H", "4e", 0.383, 0.5998, 0.8037], ["H", "4e", 0.4979, 0.7376, 0.3559], ["O", "4e", 0.1361, 0.7111, 0.4123], ["O", "4e", 0.4187, 0.6649, 0.8683], ["N", "4e", 0.0558, 0.2135, 0.9847], ["Cl", "4e", 0.321, 0.1786, 0.8913], ["Cl", "4e", 0.3315, 0.0335, 0.1653]], "relaxed_in": "r²SCAN+rVV10", "starting_structure": "a measured one from the Crystallography Open Database"}, "ground_state": {"method": "r²SCAN+rVV10", "program": "dft", "energy_above_hull_meV_per_atom": 184, "magnetic_order": "none"}, "notes_on_the_results": {"notes": ["Without the coupling, neither edge is a threefold level that lies clear of the other bands, so no split-off energy is given."]}, "run_times": {"this_property": ["r²SCAN single point, 2 runs (68 atoms): 7 s (18 k-points) and 12 s (60 k-points) on 16 vCPUs (AMD EPYC).", "r²SCAN single point with band energies, 2 runs (68 atoms, 18 k-points): 12 s (bands at 14 k-points) and 43 s (bands at 59 k-points) on 16 vCPUs (Intel Xeon).", "r²SCAN+SOC single point with band energies (68 atoms, 18 k-points, with a search for the band edges over many further k-points): 23 s on 16 vCPUs (AMD EPYC).", "Together these used 26 vCPU-minutes."]}}